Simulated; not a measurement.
{"formula": "MgZn4Co6O16", "space_group": "Cm", "property": "effective masses", "method": {"name": "r²SCAN+U without spin–orbit coupling or phonons, as the bare bands' conductivity masses, averaged over each edge's carriers at 300 K", "program": "The DFT code and BoltzTraP2 26.3.1"}, "notes": ["A carrier's mass is the harmonic mean over directions.", "The distance to the next band is the least at one k-point, among the states within 0.1 eV of the edge.", "A density-of-states mass is that of one band with both spins which would hold as many carriers.", "The moments are held in their order, which a real crystal may have lost at 300 K. Another order, even of nearly the same energy, can halve or double a heavy mass.", "Values are capped at 50 mₑ. A heavier mass is only rough, and the interpolation's noise can make it far too light.", "These masses can depend strongly on the U, and with the same U two codes differed by a quarter in one of our tests. Real carriers in such a crystal may hop as small polarons, which are left out.", "Coordinates of k are in the reciprocal axes of the conventional cell.", "The remaining notes are on the crystal's structure and ground state.", "In our tests on oxides, the gap in r²SCAN with a U missed measured ones by 0.5 eV on average, and was about as often too wide as too narrow.", "r²SCAN+U can choose the wrong magnetic order, or give one to a crystal that really has none.", "With a U, an order of the d orbitals can distort a crystal far more than it really does."], "caution": "Some of these results are doubtful; see the notes after them.", "structure": {"cell": {"a": 9.867, "b": 5.674, "c": 9.428, "beta": 90.08}, "sites": [["Mg", "2a", 0, 0, 0], ["Zn", "2a", 0.3302, 0, 0.0085], ["Zn", "2a", 0.3362, 0, 0.3897], ["Zn", "2a", 0.6631, 0, 0.4944], ["Zn", "2a", 0.6645, 0, 0.9016], ["Co", "2a", 0.1632, 0, 0.7072], ["Co", "2a", 0.8323, 0, 0.2251], ["Co", "4b", 0.0835, 0.2505, 0.2247], ["Co", "4b", 0.4143, 0.2514, 0.707], ["O", "2a", 0.1582, 0, 0.1108], ["O", "2a", 0.3303, 0, 0.6053], ["O", "2a", 0.4794, 0, 0.8256], ["O", "2a", 0.5197, 0, 0.3394], ["O", "2a", 0.6648, 0, 0.1123], ["O", "2a", 0.8399, 0, 0.611], ["O", "2a", 0.9972, 0, 0.8051], ["O", "2a", 0.9996, 0, 0.3245], ["O", "4b", 0.076, 0.2364, 0.6124], ["O", "4b", 0.2429, 0.2774, 0.3349], ["O", "4b", 0.2566, 0.2242, 0.8234], ["O", "4b", 0.4176, 0.2645, 0.115]], "relaxed_in": "r²SCAN+U (U = 2.3 eV on Co)", "starting_structure": "a calculated one from the Alexandria database"}, "values": {"electron_mass_mₑ": 2.8, "electron_masses_by_direction_mₑ": {"along b": 1.8, "along a": 1.9, "along c": "over 50"}, "electron_density_of_states_mass_mₑ": 3.9, "effective_density_of_conduction_states_at_300_K_per_cm3": 2e+20, "conduction_bottom_at": "near k = (0, 0.66, 0.42)", "distance_to_the_next_conduction_band_of_its_spin_eV": 0.25, "distance_to_the_conduction_bottom_of_the_other_spin_eV": 0.9, "hole_mass_mₑ": 11, "hole_masses_by_direction_mₑ": {"along b": 6.8, "along a": 10, "along c": "over 50"}, "hole_density_of_states_mass_mₑ": 14, "effective_density_of_valence_states_at_300_K_per_cm3": 1.3e+21, "valence_top_at": "near k = (0.44, 0.18, −0.5)", "distance_to_the_next_valence_band_of_its_spin_eV": 0.0, "distance_to_the_valence_top_of_the_other_spin_eV": 0.01}, "ground_state": {"method": "r²SCAN+U", "program": "dft", "energy_above_hull_meV_per_atom": 141, "magnetic_order": "ferromagnetic", "kind_of_order_is_decided_in_this_method": false}, "notes_on_the_results": {"notes": ["Electrons, whose edge lies at a point near k = (0, 0.66, 0.42): 1.84 mₑ along b, 1.90 along a and 740 along c, with a harmonic mean of 2.80. Their density-of-states mass, that of one band with both spins which would hold as many carriers as all their valleys do, is 3.95 mₑ. At the edge's own wavevector, the next band of its spin lies 0.42 eV higher. Among the states within 0.1 eV of the edge, that vertical distance falls to about 0.25 eV. The other spin's edge lies about 0.90 eV higher.", "Holes, whose edge lies at a point near k = (0.44, 0.18, −0.5): 6.77 mₑ along b, 9.98 along a and 74 along c, with a harmonic mean of 11.5. Their density-of-states mass, that of one band with both spins which would hold as many carriers as all their valleys do, is 14.0 mₑ. At the edge's own wavevector, the next band of its spin lies 0.21 eV lower. Among the states within 0.1 eV of the edge, that vertical distance falls to zero. The other spin's edge lies about 0.01 eV lower.", "HSE06 puts the conduction bottom near k = (0, 0.66, 0), so the electrons' masses may differ from these.", "HSE06 puts the valence top at zone-boundary point k = (1, 0, 0), so the holes' masses may differ from these.", "The gap of these bands, 0.12 eV, is well under HSE06's, 0.83, but HSE06 can overstate the gaps of such compounds, so either may be the nearer.", "The real crystal may be a metal, without these band edges.", "The remaining notes are on the crystal's structure and ground state.", "The crystal's structure is within 0.1 Å of space group P3m1.", "The crystal's relaxation began in space group P3m1 with 27 atoms in the primitive cell, and didn't keep that symmetry.", "The magnetic order is undecided, since the lowest states are too close to rank with confidence."], "on_the_method": {"known_error": "We have no test on magnets or on bands as narrow as its holes', whose masses depend strongly on the functional and the U, and whose real carriers often hop as small polarons."}}, "run_times": {"this_property": ["r²SCAN+U single point with band energies, 7 runs (27 atoms, 160 k-points, spin-polarised): from 45 s (bands at 2 k-points) to 3.8 min (bands at 320 k-points) on 16 vCPUs (AMD EPYC), summing to 16 min.", "BoltzTraP2, band interpolation and Boltzmann transport (27 atoms, 10 bands, 721 irreducible k-points): 30 s on 4 vCPUs (AMD EPYC).", "Together these used 4.3 vCPU-hours."]}}